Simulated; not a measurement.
{"formula": "RbCaCl3", "space_group": "I4/mcm", "property": "band gap", "method": {"name": "HSE06, without phonons or spin–orbit coupling, but for the values that name the coupling", "program": "dft"}, "notes": ["Coordinates of k are in the reciprocal axes of the conventional cell."], "values": {"band_gap_eV": 6.74, "gap_type": "indirect, but nearly direct", "valence_top_at": "zone-boundary point k = (0.5, 0.5, 0)", "conduction_bottom_at": "Γ", "least_direct_gap_eV": 6.75, "least_direct_gap_at": "Γ", "band_gap_with_spin_orbit_eV": 6.73}, "structure": {"cell": {"a": 7.37, "c": 10.846}, "sites": [["Rb", "4b", 0, 0.5, 0.25], ["Ca", "4c", 0, 0, 0], ["Cl", "4a", 0, 0, 0.25], ["Cl", "8h", 0.1864, 0.6864, 0]], "relaxed_in": "r²SCAN+rVV10", "starting_structure": "a guess, made by putting other elements into another crystal's structure, and relaxing or resizing it with learned potentials"}, "ground_state": {"method": "r²SCAN+rVV10", "program": "dft", "energy_above_hull_meV_per_atom": 0, "band_gap_eV": 6.01, "magnetic_order": "none"}, "notes_on_the_results": {"notes": ["The gap with spin–orbit coupling is HSE06's, less the 0.01 eV that the coupling takes from the gap in r²SCAN on this structure."], "on_the_method": {"known_error": "In our tests on 19 halides to which it gave over 6 eV, HSE06 was 2 eV narrower than the measured gap on average."}}, "run_times": {"this_property": ["HSE06 single point with band energies (10 atoms, 16 k-points, bands at 2 k-points): 8 s on 16 vCPUs (AMD EPYC).", "r²SCAN single point, 2 runs (10 atoms): 4 s (3×3×3 k-mesh) and 7 s (5×5×5 k-mesh) on 4 vCPUs (AMD EPYC).", "r²SCAN single point with band energies, 2 runs (10 atoms, 3×3×3 k-mesh): 7 s (bands at 17 k-points) and 11 s (bands at 42 k-points) on 4 vCPUs (AMD EPYC).", "r²SCAN+SOC single point with band energies (10 atoms, 3×3×3 k-mesh, with a search for the band edges over many further k-points): 8 s on 16 vCPUs (AMD EPYC).", "Together these used 6.2 vCPU-minutes.", "Of these, the runs added for a study of the band edges with spin–orbit coupling (methods run: r²SCAN, r²SCAN+SOC) used 4.1 vCPU-minutes.", "A calculation may also rest on runs that weren't added for it."]}}